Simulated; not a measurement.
{"material": "Pm-3m TiRu(111) on P6₃/mmc Zr₂InN(0001)", "family": "joints between two conductors", "design": {"substrate": "Zr2InN", "film": "TiRu", "fit": 1}, "method": "One abrupt interface between two stoichiometric slabs in vacuum, at 0 K, with the film strained to the substrate. Indices are on the axes of each space group's standard setting. Each crystal was relaxed beforehand in r²SCAN+rVV10 in VASP. The learned potential PET-MAD ranked its faces and endings, and with D3 chose the arrangement, and but for magnetic metals and some other magnets set the film's thinning and inner displacements and each slab's far face, which DFT holds as they are. r²SCAN+rVV10 in our DFT code (PAW, 480 eV, dipole correction) relaxed up to 6 Å on each side of the interface, and the same atoms of each slab alone, for up to three pairs of endings. The values are those of the pair with the highest work of separation less the cost of its two cuts, which is the potential's less what the bare slabs gain in DFT.", "check_against_measurements": {"summary": "The works were compared with published values for 30 pairs. The 6 pairs of solid elements, whose values rest on estimated surface energies, were 0.27 J/m² off (root mean square), but the 24 of a metal on a carbide, nitride or boride, mostly measured as liquid drops and then raised by 28% (the median by which the solid metals' calculated surface energies exceed their liquids' measured surface tensions), were 1.3 J/m² too high on average, and their differences hardly beat predicting none (1.15 against 1.26 J/m²). The work functions of 41 faces, nearly all of elements, were 0.31 eV off, and 0.11 eV too low on average. Works between other compounds, and the distance, are unchecked. About a fifth of the library was added after this comparison: most of its magnets, ordered alloys and semimetals, every crystal of over 24 atoms, and those with Pr, Nd or a noble gas.", "properties": {"work of separation": {"bar": "missed, with an error in a change of 1.18 J/m², against a bar of 0.45 and 1.44 for predicting no change", "least_change_taken_as_resolved": "1.45 J/m²"}, "contact potential": {"bar": "missed, with an error in a change of 0.41 eV, against a bar of 0.30 and 0.82 for predicting no change", "least_change_taken_as_resolved": "0.45 eV"}}}, "warnings": ["Nothing tests how far the two crystals would react in time, or whether this interface could be grown. Other faces, endings or oxygen contents can give very different values."], "substrate": {"formula": "Zr2InN", "space_group": "P6_3/mmc", "lattice_lengths_A": [3.285, 3.285, 14.876], "face": "(0001)", "cells_in_the_ending": 1, "outer_planes_before_relaxing": "Zr, N at 1.3 Å, Zr at 2.5 Å", "on_the_relaxed_bare_face": "each element's outermost atom lies at a depth of 0.0 Å for Zr, 1.2 Å for N and 4.9 Å for In", "bare_work_function_eV": 4.58}, "film": {"formula": "TiRu", "space_group": "Pm-3m", "lattice_lengths_A": [3.064, 3.064, 3.064], "face": "(111)", "cells_in_the_ending": 1, "outer_planes_before_relaxing": "Ru, Ti at 0.9 Å, Ru at 1.8 Å, Ti at 2.7 Å", "on_the_relaxed_bare_face": "each element's outermost atom lies at a depth of 0.0 Å for Ru and 0.7 Å for Ti", "note": "The lattice lengths are the unstrained crystal's, and the bare levels the strained film's.", "bare_work_function_eV": 4.24}, "fit": "4 cells of TiRu(111) on 7 of Zr₂InN(0001), with [1-10] along [5-4-10], in 65.4 Å² and 112 atoms; the film is strained by +0.3% and +0.3% in the plane and −0.1% along its normal", "values": {"work_of_separation_J_per_m2": 4.49, "shortest_distance_across_A": 2.42, "contact_potential_eV": -0.34}, "standard_errors": {}, "definitions": {"work_of_separation_J_per_m2": "The energy to part the interface into two relaxed slabs, with the film still strained.", "shortest_distance_across_A": "The shortest distance between an atom of the substrate and one of the film.", "contact_potential_eV": "The film's work function less the substrate's, on the bare faces that join."}, "search": ["the learned potential PET-MAD, with D3's dispersion, relaxed 64 placings of 4 pairs of endings, and has a work of separation of 4.55 J/m² for this one", "Zr₂InN ends, before relaxing and in one cell of its face, in Zr, N at 1.3 Å, Zr at 2.5 Å", "TiRu ends, before relaxing and in one cell of its face, in Ru, Ti at 0.9 Å, Ru at 1.8 Å, Ti at 2.7 Å"], "other_endings": ["in the same DFT with Zr₂InN ending in In, Zr at 2.5 Å, which ranks 1.10 J/m² behind: contact potential +0.21 eV and work of separation 3.41 J/m², with a bare work function of 4.04 eV for Zr₂InN and Ru–In nearest across (its joined cell's furthest atom, of In, moved 0.75 Å)", "in the same DFT with TiRu ending in Ti, Ru at 0.9 Å, Ti at 1.8 Å, Ru at 2.7 Å, which ranks 1.24 J/m² behind: contact potential −1.08 eV and work of separation 3.25 J/m², with a bare work function of 3.50 eV for TiRu and Ti–Zr nearest across (its joined cell's furthest atom, of Ti, moved 0.35 Å)"], "bonding": "shortest distance across 2.42 Å (Ru–Zr, the film's atom first); contacts within 1.17 times their covalent radii and 0.7 Å of both atoms' shortest: Ru–Zr 15.3 per nm² at 2.42–3.44 Å, Ti–Zr 7.6 per nm² at 2.97–3.24 Å", "structure": {"cell_A": [[-1.643, 8.536, 0.0], [-6.571, -5.69, 0.0], [0.0, 0.0, 40.32]], "symbols": "In Zr N Zr In Zr N Zr In Zr N Zr In Zr N Zr In Zr N Zr In Zr N Zr In Zr N Zr In Zr N Zr In Zr N Zr In Zr N Zr In Zr N Zr In Zr N Zr In Zr N Zr In Zr N Zr Ti Ru Ti Ru Ti Ru Ti Ru Ti Ru Ti Ru Ti Ru Ti Ru Ti Ru Ti Ru Ti Ru Ti Ru Ti Ru Ti Ru Ti Ru Ti Ru Ti Ru Ti Ru Ti Ru Ti Ru Ti Ru Ti Ru Ti Ru Ti Ru Ti Ru Ti Ru Ti Ru Ti Ru", "substrate_atoms": 56, "positions_from_the_learned_potential_A": [[-4.93, -0.96, 7.35], [-3.29, -1.9, 9.85], [-4.93, -2.85, 11.07], [-4.93, -0.95, 12.34], [-3.29, -1.9, 14.81], [-4.92, -0.91, 17.25], [-4.9, -2.84, 18.46], [-3.28, -1.89, 19.69], [-6.58, 1.89, 7.35], [-4.93, 0.95, 9.85], [-6.57, -0.0, 11.07], [-6.57, 1.9, 12.34], [-4.93, 0.95, 14.81], [-6.53, 1.9, 17.3], [-6.58, 0.04, 18.51], [-4.98, 0.91, 20.04], [-3.29, 1.89, 7.35], [-1.65, 0.95, 9.85], [-3.29, -0.0, 11.07], [-3.29, 1.9, 12.34], [-1.64, 0.95, 14.81], [-3.32, 1.9, 17.28], [-3.3, 0.02, 18.47], [-1.63, 0.9, 19.68], [-4.93, 4.73, 7.35], [-3.29, 3.79, 9.85], [-4.93, 2.84, 11.07], [-4.93, 4.74, 12.34], [-3.29, 3.79, 14.81], [-4.93, 4.72, 17.27], [-4.92, 2.83, 18.61], [-3.24, 3.76, 19.85], [-6.58, -3.8, 7.35], [-6.57, 3.79, 9.85], [-1.64, 8.54, 11.07], [-6.57, -3.79, 12.34], [-6.57, 3.79, 14.81], [-6.54, -3.82, 17.24], [-8.16, 2.84, 18.46], [-6.51, 3.86, 19.92], [-1.65, 4.73, 7.35], [-6.57, -1.9, 9.85], [-1.64, 2.84, 11.07], [-1.64, 4.74, 12.34], [-6.57, -1.9, 14.81], [-1.66, 4.73, 17.25], [-1.66, 2.79, 18.47], [-6.58, -1.91, 19.58], [-1.65, -0.96, 7.35], [-1.65, 6.64, 9.85], [-3.29, 5.69, 11.07], [-1.64, -0.95, 12.34], [-1.64, 6.64, 14.81], [-1.63, -0.96, 17.23], [-3.3, 5.67, 18.44], [-1.66, 6.67, 19.71], [-0.48, 1.48, 32.97], [-7.05, 2.43, 32.12], [-1.3, -0.89, 31.43], [-0.48, 1.48, 30.48], [-7.05, 2.43, 29.62], [-1.3, -0.89, 28.72], [-0.48, 1.48, 27.84], [-7.05, 2.43, 26.95], [-1.3, -0.89, 26.05], [-0.48, 1.48, 25.21], [-7.06, 2.41, 24.32], [-1.3, -0.88, 23.47], [-0.46, 1.49, 22.5], [-7.1, 2.27, 21.82], [-1.3, 5.75, 32.97], [-6.23, -1.84, 32.12], [-2.12, 3.38, 31.43], [-1.3, 5.75, 30.48], [-6.23, -1.84, 29.62], [-2.12, 3.37, 28.72], [-1.3, 5.75, 27.84], [-6.23, -1.84, 26.95], [-2.12, 3.38, 26.06], [-1.3, 5.74, 25.2], [-6.22, -1.85, 24.34], [-2.11, 3.39, 23.46], [-1.3, 5.66, 22.5], [-6.08, -1.85, 21.95], [-3.76, -1.37, 32.97], [-3.76, 5.27, 32.12], [-4.58, -3.74, 31.43], [-3.76, -1.37, 30.48], [-3.76, 5.27, 29.62], [-4.58, -3.74, 28.72], [-3.76, -1.37, 27.84], [-3.76, 5.27, 26.95], [-4.58, -3.75, 26.06], [-3.76, -1.37, 25.22], [-3.76, 5.26, 24.31], [-4.6, -3.78, 23.48], [-3.72, -1.31, 22.57], [-3.88, 5.31, 21.83], [-4.58, 2.9, 32.97], [-2.94, 1.0, 32.12], [-5.41, 0.53, 31.43], [-4.58, 2.9, 30.48], [-2.94, 1.0, 29.62], [-5.4, 0.53, 28.72], [-4.58, 2.9, 27.84], [-2.94, 1.0, 26.95], [-5.41, 0.53, 26.06], [-4.58, 2.9, 25.21], [-2.94, 1.03, 24.32], [-5.4, 0.53, 23.47], [-4.64, 2.91, 22.53], [-2.95, 1.1, 21.85]], "relaxed_positions_A": [[-4.93, -0.96, 7.35], [-3.29, -1.9, 9.85], [-4.93, -2.85, 11.07], [-4.93, -0.95, 12.34], [-3.29, -1.9, 14.81], [-4.94, -0.92, 17.27], [-4.92, -2.85, 18.47], [-3.32, -1.91, 19.72], [-6.58, 1.89, 7.35], [-4.93, 0.95, 9.85], [-6.57, -0.0, 11.07], [-6.57, 1.9, 12.34], [-4.93, 0.95, 14.81], [-6.55, 1.89, 17.31], [-6.57, 0.03, 18.53], [-5.0, 0.88, 20.09], [-3.29, 1.89, 7.35], [-1.65, 0.95, 9.85], [-3.29, -0.0, 11.07], [-3.29, 1.9, 12.34], [-1.64, 0.95, 14.81], [-3.32, 1.88, 17.3], [-3.33, 0.01, 18.49], [-1.63, 0.87, 19.72], [-4.93, 4.73, 7.35], [-3.29, 3.79, 9.85], [-4.93, 2.84, 11.07], [-4.93, 4.74, 12.34], [-3.29, 3.79, 14.81], [-4.93, 4.72, 17.28], [-4.92, 2.81, 18.59], [-3.26, 3.75, 19.86], [-6.58, -3.8, 7.35], [-6.57, 3.79, 9.85], [-1.64, 8.54, 11.07], [-6.57, -3.79, 12.34], [-6.57, 3.79, 14.81], [-6.57, -3.82, 17.26], [-8.15, 2.82, 18.47], [-6.53, 3.82, 19.89], [-1.65, 4.73, 7.35], [-6.57, -1.9, 9.85], [-1.64, 2.84, 11.07], [-1.64, 4.74, 12.34], [-6.57, -1.9, 14.81], [-1.67, 4.72, 17.26], [-1.69, 2.77, 18.5], [-6.6, -1.94, 19.62], [-1.65, -0.96, 7.35], [-1.65, 6.64, 9.85], [-3.29, 5.69, 11.07], [-1.64, -0.95, 12.34], [-1.64, 6.64, 14.81], [-1.64, -0.96, 17.26], [-3.32, 5.65, 18.46], [-1.67, 6.63, 19.75], [-0.45, 1.53, 32.99], [-7.02, 2.48, 32.14], [-1.27, -0.84, 31.45], [-0.45, 1.53, 30.5], [-7.02, 2.48, 29.65], [-1.27, -0.84, 28.74], [-0.45, 1.53, 27.86], [-7.03, 2.48, 26.98], [-1.28, -0.84, 26.08], [-0.45, 1.53, 25.24], [-7.04, 2.48, 24.35], [-1.28, -0.82, 23.49], [-0.42, 1.55, 22.52], [-7.1, 2.3, 21.86], [-1.28, 5.8, 32.99], [-6.2, -1.79, 32.14], [-2.1, 3.43, 31.45], [-1.27, 5.8, 30.5], [-6.2, -1.79, 29.65], [-2.1, 3.43, 28.74], [-1.28, 5.8, 27.86], [-6.2, -1.79, 26.98], [-2.1, 3.43, 26.08], [-1.27, 5.79, 25.24], [-6.19, -1.8, 24.36], [-2.08, 3.43, 23.51], [-1.27, 5.71, 22.56], [-6.04, -1.76, 21.97], [-3.74, -1.31, 32.99], [-3.74, 5.32, 32.14], [-4.56, -3.68, 31.45], [-3.74, -1.31, 30.5], [-3.74, 5.33, 29.65], [-4.56, -3.69, 28.74], [-3.74, -1.31, 27.86], [-3.74, 5.32, 26.98], [-4.56, -3.69, 26.09], [-3.74, -1.31, 25.24], [-3.74, 5.32, 24.33], [-4.57, -3.71, 23.49], [-3.69, -1.24, 22.59], [-3.84, 5.37, 21.86], [-4.56, 2.95, 32.99], [-2.92, 1.06, 32.14], [-5.38, 0.58, 31.45], [-4.56, 2.95, 30.5], [-2.92, 1.06, 29.65], [-5.38, 0.58, 28.74], [-4.56, 2.95, 27.86], [-2.92, 1.06, 26.98], [-5.38, 0.59, 26.09], [-4.57, 2.95, 25.23], [-2.91, 1.08, 24.35], [-5.38, 0.6, 23.51], [-4.63, 2.97, 22.54], [-2.9, 1.18, 21.88]], "largest_force_eV_per_A": 0.033}, "run_times": ["structure search with the learned potential PET-MAD and D3 (112 atoms): 351 s on 16 vCPUs (AMD EPYC).", "r²SCAN+rVV10 relaxation of a slab in our DFT code, 7 runs (56 to 112 atoms): 37 to 517 s each on 16 vCPUs (AMD EPYC).", "r²SCAN+rVV10 single point of a slab in our DFT code, 7 runs (56 to 112 atoms): 31 to 272 s each on 16 vCPUs (AMD EPYC, Intel Xeon)."]}